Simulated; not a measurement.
{"formula": "Ti4VS8", "space_group": "C2/m", "property": "electric field gradients and quadrupole couplings", "method": {"name": "r²SCAN", "program": "dft", "known_error": "In our tests on 74 crystals, none a known magnet or with a U, 83 quadrupole couplings lay typically 10% from the measured ones, but small ones can be far off, and in four salts with nearly degenerate d orbitals Fe's Mössbauer splittings were mostly 1.6 to 3 times too large."}, "notes": ["The gradients are for atoms at rest. Vzz is the tensor's principal value of largest size. A coupling is the size of eQVzz/h, for the isotope's tabulated quadrupole moment Q (Stone, IAEA, INDC(NDS)-0833, 2021). A site's number counts its element's sites in the structure's order.", "The gradients are those of the magnetic state, whose order, uneven filling of the orbitals or slight distortion can give a site a gradient or an asymmetry that the structure's symmetry forbids. Where it makes a site's atoms differ, the largest is given. An NQR line leaves out the hyperfine field of that order, which would split it.", "The remaining notes are on the crystal's structure and ground state.", "Without a U, r²SCAN can turn an insulating sulfide or selenide with moments into a metal, as r²SCAN did GaV₄S₈ in our tests, though most such metals had no gap in HSE06 either.", "r²SCAN can give a metal moments that are too large, or that the real one lacks, and can choose the wrong order."], "caution": "Some of these results are doubtful; see the notes after them.", "values": {"sites": {"Ti1": {"Vzz_1e21_V_per_m2": -2.06, "asymmetry": 0.44, "isotope": "49Ti", "quadrupole_coupling_size_MHz": 12.3, "highest_NQR_line_MHz": 2.59}, "Ti2": {"Vzz_1e21_V_per_m2": -3.56, "asymmetry": 0.18, "isotope": "49Ti", "quadrupole_coupling_size_MHz": 21.3, "highest_NQR_line_MHz": 4.54}, "V": {"Vzz_1e21_V_per_m2": 0.3, "asymmetry": 0.24, "Vzz_axis": "at 78° to its shortest bond (to S)", "isotope": "51V", "quadrupole_coupling_size_MHz": 0.378, "highest_NQR_line_MHz": 0.081}, "S1": {"Vzz_1e21_V_per_m2": 1.48, "asymmetry": 0.79, "isotope": "33S", "quadrupole_coupling_size_MHz": 2.48, "highest_NQR_line_MHz": 1.36}, "S2": {"Vzz_1e21_V_per_m2": -1.32, "asymmetry": 0.08, "isotope": "33S", "quadrupole_coupling_size_MHz": 2.21, "highest_NQR_line_MHz": 1.11}, "S3": {"Vzz_1e21_V_per_m2": -1.31, "asymmetry": 0.88, "isotope": "33S", "quadrupole_coupling_size_MHz": 2.2, "highest_NQR_line_MHz": 1.24}}}, "structure": {"cell": {"a": 11.682, "b": 6.849, "c": 8.257, "beta": 134.31}, "sites": [["Ti", "4g", 0, 0.2616, 0], ["Ti", "4i", 0.2603, 0, 0.5078], ["V", "2c", 0, 0, 0.5], ["S", "4i", 0.0307, 0, 0.8267], ["S", "4i", 0.4578, 0, 0.1662], ["S", "8j", 0.2095, 0.2456, 0.6684]], "relaxed_in": "r²SCAN", "starting_structure": "a guess, made by putting other elements into another crystal's structure, and relaxing or resizing it with learned potentials"}, "ground_state": {"method": "r²SCAN", "program": "dft", "energy_above_hull_meV_per_atom": 0, "magnetic_order": "antiferromagnetic"}, "notes_on_the_results": {"notes": ["At V, a coarser mesh of k-points changes the gradient by 13%.", "By Löwdin's projections, V's d orbitals hold 3.76 electrons, and dxy + dx²−y² − (dxz + dyz)/2 − dz² is +0.02, with z along the axis of Vzz. These counts move charge from anions to cations, so they compare only between sites with like neighbours, and to about 0.03 electron. A positive imbalance makes Vzz more positive, but uneven p orbitals, which aren't counted, often outweigh it.", "At Ti1, Ti2, S1, S2 and S3, a coarser mesh of k-points may change the gradient by up to a quarter, or by 0.04 × 10²¹ V/m² where it is small.", "Where the asymmetry is near 1, Vzz's sign and axis say little.", "The remaining notes are on the crystal's structure and ground state.", "Learned potentials relaxed some other structures of this formula and put them higher, and DFT didn't calculate them, so one may still be lower."]}, "run_times": {"this_property": ["r²SCAN single point with electric field gradients, 2 runs (26 atoms, spin-polarised): 45 s (108 k-points) and 76 s (256 k-points) on 16 vCPUs (AMD EPYC).", "r²SCAN single point (26 atoms, 180 k-points, spin-polarised): 64 s on 16 vCPUs (AMD EPYC).", "Together these used 49 vCPU-minutes."]}}